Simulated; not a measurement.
{"formula": "C2H5NO", "space_group": "R3c", "property": "spin–orbit splittings at the band edges", "method": {"name": "r²SCAN with spin–orbit coupling", "program": "dft", "known_error": "In our tests on 11 semiconductors with no atom heavier than tellurium, r²SCAN's split-off energies were typically 5% under the measured ones (in Carrier and Wei, arXiv:cond-mat/0403409), while its gaps are usually too narrow, and its spin splittings have had only one test against measurement (Sakano et al., arXiv:1205.3005)."}, "notes": ["The bands, and so the gap, were made self-consistent with spin–orbit coupling, with no atom moved.", "The remaining notes are on the crystal's structure and ground state.", "In a crystal of molecules, the gap in r²SCAN+rVV10 was typically 35 to 45% narrower than by G₀W₀ in our tests."], "structure": {"cell": {"a": 11.392, "c": 12.476}, "sites": [["C", "18b", 0.0066, 0.3435, 0], ["C", "18b", 0.0131, 0.1999, 0.3358], ["H", "18b", 0.0921, 0.5154, 0.2653], ["H", "18b", 0.1105, 0.5621, 1.0036], ["H", "18b", 0.1795, 0.4254, 0.2478], ["H", "18b", 0.1788, 0.0413, 0.4045], ["H", "18b", 0.1762, 0.034, 0.2628], ["O", "18b", 0.0911, 0.4269, 0.7094], ["N", "18b", -0.0024, 0.2322, 0.6145]], "relaxed_in": "r²SCAN+rVV10", "starting_structure": "a measured one from the Crystallography Open Database"}, "values": {"r²SCAN_gap_without_the_coupling_eV": 5.39, "r²SCAN_gap_with_the_coupling_eV": 5.39, "valence_top_at": "Γ", "conduction_bottom_at": "Γ", "valence_spin_splitting_meV": 0, "conduction_spin_splitting_meV": 0, "conduction_spin_splitting_coefficient_α_eV_Å": "under 0.05"}, "ground_state": {"method": "r²SCAN+rVV10", "program": "dft", "energy_above_hull_meV_per_atom": 61, "magnetic_order": "none"}, "notes_on_the_results": {"notes": ["Without the coupling, neither edge is a threefold level that lies clear of the other bands, so no split-off energy is given.", "Spins at the valence edge: the band's two branches lie within 1 meV of each other. At Γ the level is fourfold, or nearly, so no one linear coefficient describes it.", "Spins at the conduction edge: the band's two branches lie within 1 meV of each other. Near Γ they have no splitting that is linear in k, or one with a coefficient under 0.05 eV Å.", "The remaining notes are on the crystal's structure and ground state.", "Its volume ends 10% smaller and its cell's c ends 8% shorter than in the measured structure from which it began. The calculation leaves out thermal and zero-point expansion."]}, "run_times": {"this_property": ["r²SCAN single point (54 atoms, 3×3×3 k-mesh): 17 s on 4 vCPUs (Intel Xeon).", "r²SCAN single point (54 atoms, 108 k-points): 7 s on 16 vCPUs (AMD EPYC).", "r²SCAN single point with band energies, 2 runs (54 atoms, 3×3×3 k-mesh): 6 s (bands at 3 k-points) and 12 s (bands at 23 k-points) on 16 vCPUs (AMD EPYC).", "r²SCAN+SOC single point with band energies (54 atoms, 3×3×3 k-mesh, with a search for the band edges over many further k-points): 44 s on 16 vCPUs (AMD EPYC).", "Together these used 20 vCPU-minutes."]}}